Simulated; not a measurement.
{"formula": "Zr2P", "space_group": "Pnma", "property": "relaxed structure and formation energy", "method": {"name": "r²SCAN", "program": "dft", "known_error": "On compounds other than oxides and halides in our tests, it missed measured formation enthalpies by 0.06 eV per atom and volumes by 1.6% on average. Its competing phases and elements may have used any of our builds. Put on one zero, their energies agreed within 0.13 meV per atom in nine of ten, but about one magnetic run in fifty ended in another state."}, "notes": ["A learned potential took the relaxation's first steps, and DFT finished it. No distortion of lower symmetry was looked for, except any that an order of spins or orbitals brings, so the crystal may be unstable against one.", "The hull is built from a list of measured and predicted phases of these elements, in the same method. Most of those were relaxed by a learned potential and then loosely by DFT, which in a few left the potential's cell as it was.", "In our tests the cohesive energies of 22 transition metals missed by 0.4 eV per atom on average, and a compound carries its elements' errors in proportion.", "The states at the Fermi level are averaged over about 0.1 eV.", "A label such as Zr1 counts that element's sites, in the structure's order.", "The formation energy is relative to ω-Zr (lower in r²SCAN than its usual form) and black P (measured enthalpies usually start from red P or else from white P, which lies higher)."], "structure": {"cell": {"a": 7.034, "b": 3.666, "c": 8.733}, "sites": [["Zr", "4c", 0.0283, 0.25, 0.1713], ["Zr", "4c", 0.1441, 0.25, 0.5601], ["P", "4c", 0.2621, 0.25, 0.8548]], "relaxed_in": "r²SCAN", "before_relaxation": {"source": "a calculated one from the Alexandria database", "space_group": "Pnma", "cell": {"a": 7.062, "b": 3.629, "c": 8.875}, "sites": [["Zr", "4c", 0.0191, 0.25, 0.1752], ["Zr", "4c", 0.1496, 0.25, 0.5589], ["P", "4c", 0.2732, 0.25, 0.8484]]}}, "values": {"formation_energy_eV_per_atom": -1.175, "energy_above_hull_meV_per_atom": 20, "cohesive_energy_eV_per_atom": 6.1, "band_gap_eV": 0.0, "states_at_fermi_level_per_eV_per_atom": 0.77, "unenhanced_sommerfeld_coefficient_mJ_per_K2_per_mol_of_atoms": 1.81, "density_g_per_cm3": 6.29, "volume_Å3_per_atom": 18.77, "magnetic_order": "none", "dimensions_of_bonding": 3, "is_polar": false, "nearest_neighbours_Å": {"Zr–P": 2.65}, "neighbours": {"Zr1": "5 P (2 at 2.75, 2 at 2.85 and 1 at 3.22 Å) and 12 Zr at 3.10 to 3.78 Å", "Zr2": "4 P (2 at 2.65, 1 at 2.70 and 1 at 2.79 Å) and 10 Zr at 2.93 to 3.67 Å", "P": "9 Zr (8 at 2.65 to 2.85 and 1 at 3.22 Å)"}, "lowest_mixture_of_other_formulas": [{"formula": "Zr7P4", "space_group": "C2/m", "share_of_atoms": 0.733, "formation_energy_eV_per_atom": -1.286, "structure_is_from": "the Materials Project"}, {"formula": "Zr3P", "space_group": "P4_2/n", "share_of_atoms": 0.267, "formation_energy_eV_per_atom": -0.944, "structure_is_from": "the Materials Project"}], "energy_above_that_mixture_meV_per_atom": 20}, "notes_on_the_results": {"notes": ["Through its 5 P, Zr1 shares edges with 12 Zr, and corners with 16 Zr (Zr–P–Zr 105 to 140°). Through its 4 P, Zr2 shares edges with 8 Zr, and corners with 16 Zr (Zr–P–Zr 88 to 137°).", "Another structure of this formula, one built by analogy with a form of Hf₂P, in space group Pnnm, lies 18 meV per atom below the crystal. That structure has a formation energy of −1.193 eV per atom and 19.3 Å³ per atom, and is listed with 36 atoms in its primitive cell. On its own mesh of k-points, that structure's gap is zero in r²SCAN.", "Another structure of this formula, one from the Materials Project in space group Cmmm, lies 14 meV per atom below the crystal.", "No lower state came from starting with parallel or opposed spins."]}, "run_times": {"relaxation_and_ground_state": ["The learned potential PET-MAD, first guess at the structure, which DFT may not use (12 atoms): 15 s on 4 vCPUs (AMD EPYC).", "r²SCAN single point, 13 runs (12 atoms): from 7 s (144 k-points, light settings) to 23 s (144 k-points, spin-polarised, light settings) on 4 vCPUs (AMD EPYC), summing to 3.5 min.", "r²SCAN single point, 5 runs (spin-polarised, light settings): from 8 s (12 atoms, 144 k-points) to 17 s (24 atoms, 80 k-points) on 16 vCPUs, summing to 59 s.", "r²SCAN relaxation (12 atoms, 168 k-points, 6 steps): 7 s on 16 vCPUs (AMD EPYC).", "r²SCAN single point with band energies (12 atoms, 192 k-points, bands at 198 k-points): 9 s on 16 vCPUs (AMD EPYC).", "Together these used 35 vCPU-minutes."]}}